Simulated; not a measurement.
{"formula": "Cu12Ga3Ge", "space_group": "P4/mmm", "property": "Bader charges", "method": {"name": "r²SCAN, with Bader's analysis of the density", "program": "our DFT code", "known_error": "In our tests on over 100 crystals, our DFT code's and VASP's mean charges of an element differed by 0.01 e in the median, and by about 0.3 e at most, in perchlorates, where our DFT code's match a calculation with all the electrons."}, "notes": ["Sites are numbered by element in the order of the structure's list, and are given only where an element's atoms differ by 0.05 e or more.", "A Bader charge is not an oxidation state: in a salt it's usually smaller, and in an alloy it also counts how the atoms share the space.", "Our own script averages the atoms' charges, and gives any maximum of the density on a bond between two like atoms of a non-metal or metalloid to those atoms.", "Electrons between the atoms, as in an electride, count as an atom's unless the density has a maximum there."], "structure": {"cell": {"a": 3.655, "c": 14.604}, "sites": [["Cu", "1a", 0, 0, 0], ["Cu", "1b", 0, 0, 0.5], ["Cu", "2g", 0, 0, 0.2501], ["Cu", "4i", 0, 0.5, 0.1248], ["Cu", "4i", 0, 0.5, 0.3746], ["Ga", "1c", 0.5, 0.5, 0], ["Ga", "2h", 0.5, 0.5, 0.2493], ["Ge", "1d", 0.5, 0.5, 0.5]], "relaxed_in": "r²SCAN", "starting_structure": "a calculated one from the Alexandria database"}, "values": {"mean_charges_e": {"Cu": -0.05, "Ga": 0.24, "Ge": -0.12}, "charges_of_unlike_sites_e": {"Cu1": -0.08, "Cu2": 0.03, "Cu3": -0.07, "Cu4": -0.08, "Cu5": -0.02}, "mean_basin_volumes_Å3": {"Cu": 11.8, "Ga": 12.8, "Ge": 14.7}}, "ground_state": {"method": "r²SCAN", "program": "our DFT code", "energy_above_hull_meV_per_atom": 20, "magnetic_order": "none"}, "run_times": {"this_property": ["Our DFT code, r²SCAN single point with Bader charges (16 atoms, 1,176 k-points): 53 s on 16 vCPUs (Intel Xeon)."]}}